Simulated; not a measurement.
{"formula": "Zr2NbIn", "space_group": "P4/mmm", "property": "optical response and colour of a metal", "method": {"name": "r²SCAN", "program": "dft", "known_error": "In our tests on 21 metals, its reflectance near 633 nm missed the measured one by 4 percentage points in the median, but by 19 to 28 in copper, TiN and AuAl₂, and in an earlier test by 38 in VN."}, "notes": ["The spectrum is that of independent particles, without local fields or spin–orbit coupling. The free electrons' damping isn't calculated, but taken as 0.1 eV. The transitions between bands are smeared by 0.1 eV, and their lifetimes, which would smooth peaks and dips, are left out.", "A reflectance is a flat surface's at normal incidence, and the colour is that of its mirror reflection in daylight. They and ε are means over polarisations. The film is free-standing and has that mean ε, and the sunlight is AM1.5G. The sphere is far smaller than the wavelength, and a value for a range is a mean over photon energy. The dip is the lowest clear local minimum from 390 to 750 nm, and its place is only rough.", "The lowest plasmon is taken as the first energy at which ε₁ rises through zero with an ε₂ under 2, or under 5 if that zero is sharp. The strongest peak of energy loss can lie far higher. Over 8 eV ε₁ often grazes zero, so the plasmon can be many eV wide, and another zero could have counted. Its energy hasn't been tested against measurement."], "structure": {"cell": {"a": 3.558, "c": 6.74}, "sites": [["Zr", "2g", 0, 0, 0.2329], ["Nb", "1c", 0.5, 0.5, 0], ["In", "1d", 0.5, 0.5, 0.5]], "relaxed_in": "r²SCAN", "starting_structure": "a calculated one from the Alexandria database"}, "values": {"unscreened_plasma_energy_of_free_electrons_eV": 4.34, "least_unscreened_plasma_energy_over_polarisations_eV": 2.86, "polarisation_of_plasmon_and_onset": "across c", "lowest_plasmon_eV": 16.19, "interband_onset_eV": null, "reflectance_percent": {"450 nm": 55, "550 nm": 49, "633 nm": 47, "650 nm": 48}, "permittivity_at_633_nm": {"ε1": 5.5, "ε2": 17}, "dip_in_reflectance": {"wavelength_nm": 620, "reflectance_percent": 46}, "interband_ε2": {"0.5 eV": 50, "0.75 eV": 35, "1 eV": 30, "1.25 eV": 20, "1.5 eV": 19, "2 eV": 17, "3 eV": 20, "5 eV": 11}, "colour_CIELAB": {"L*": 76, "a*": 0, "b*": -5, "C*": 5}, "sunlight_absorbed_by_an_opaque_piece_percent": 44, "daylight_through_a_10_nm_film_percent": 22, "width_of_hyperbolic_range_eV": 0.0, "absorption_of_a_small_sphere_in_water_um2_per_um3": {"400 to 700 nm": 11, "700 to 1350 nm": 6.1}, "mean_interband_ε2_from_800_to_2500_nm": 30}, "ground_state": {"method": "r²SCAN", "program": "dft", "energy_above_hull_meV_per_atom": 42, "magnetic_order": "none"}, "notes_on_the_results": {"notes": ["The free electrons' plasma energy is 4.34 eV (4.9 across c and 2.9 along c). The plasmon is given for light polarised across c, where the crystal conducts best. That polarisation's ε₁ first rises through zero at 1.60 eV, but with an ε₂ of 16 that is too damped to count as a plasmon. The lowest zero that is sharp, or has little loss, is the plasmon at 16.19 eV.", "Up to 8 eV, the mean ε₂ of the transitions between bands has a local peak of 24 at 2.6 eV. For light polarised across c, the ε₂ of the transitions between bands is already over 1 at 0.3 eV, the lowest energy that is looked at, so no onset is given. A clear window, in which it stays under 1 just above the plasmon, is looked for only where the plasmon lies under 5 eV.", "At 633 nm, depending on the polarisation, it reflects 46% across c and 49% along c, a contrast of 3 points.", "The absorption of a small sphere of it in water has no strong, clear peak between 0.5 and 5 eV, but rises to 46 μm² per μm³ by 5 eV. The sphere's plasmon needs ε₁ near −3.5 and a small ε₂.", "From 1.08 eV to 1.60 eV, ε₁ is negative for one polarisation and positive for another, and that is the widest of several such stretches. But to count as hyperbolic it has to be larger in size than ε₂ in both, and no such range is 0.05 eV wide. Within that stretch it comes nearest at 1.26 eV, where ε is −11 + 22i across c and 8.7 + 18i along c."]}, "run_times": {"this_property": ["r²SCAN single point with independent-particle optics (4 atoms, 720 k-points, 180-point k-mesh for the optics, 66 bands, k·p interpolation between the k-points): 34 s on 4 vCPUs (AMD EPYC)."]}}